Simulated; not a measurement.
{"formula": "Ti6CoSb2", "space_group": "P-62m", "property": "magnetic moments under pressure", "method": {"name": "r²SCAN, from cells of slightly less and more volume with the shape and atoms relaxed, at 0 K", "program": "dft", "known_error": "In our tests of r²SCAN on three strongly magnetic metals, the net moment's fall with pressure was within 12% of the measured one in two of them, but three times too small in YFe₂, and in 29 crystals whose d ln m/d ln V was 1 or more, another meta-GGA found no magnetic order in half, and typically differed by a factor of two in the rest."}, "notes": ["The values leave out spin–orbit coupling.", "The remaining notes are on the crystal's structure and ground state.", "r²SCAN puts the magnetic metals Cr, Fe and Co too low in energy beside many of their compounds, so one that has been made can seem unstable, most of all where that element is among its competing phases."], "caution": "The crystal's structure or ground state is in some doubt; see the notes after the results.", "values": {"log_moment_slope_with_log_volume": 7.78, "hydrostatic_bulk_modulus_GPa": 120}, "structure": {"cell": {"a": 7.273, "c": 3.412}, "sites": [["Ti", "3f", 0.391, 0, 0], ["Ti", "3g", 0.7633, 0, 0.5], ["Co", "1a", 0, 0, 0], ["Sb", "2d", "1/3", "2/3", 0.5]], "relaxed_in": "r²SCAN", "starting_structure": "a calculated one from the Open Quantum Materials Database"}, "ground_state": {"method": "r²SCAN", "program": "dft", "energy_above_hull_meV_per_atom": 15, "magnetic_order": "antiferromagnetic"}, "notes_on_the_results": {"notes": ["With 2% less and more volume (steps of 0.02 in ln V), and the shape and atoms relaxed, in the same magnetic order, the pressure changes by +2.52 and −2.26 GPa, which is a bulk modulus of 120 GPa. Each 1% of volume changes a by 0.25% and c by 0.49%.", "The integral of the spin density's size, which is 0.30 μB per atom, changes by −14.95% when squeezed and by +16.16% when stretched, so d ln m/d ln V is 7.78.", "The remaining notes are on the crystal's structure and ground state.", "DFT often gives a metal weak moments that the real one lacks, so this one's may not be real."]}, "run_times": {"this_property": ["r²SCAN relaxation in a fixed cell, 8 runs (18 atoms, 300 k-points, spin-polarised): from 48 s (2 steps) to 2.1 min (5 steps) on 16 vCPUs, summing to 11 min."]}}